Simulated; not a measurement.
{"formula": "Ra2Cu2PuSe5", "space_group": "C2/m", "property": "relaxed structure and formation energy", "method": {"name": "r²SCAN+rVV10", "program": "dft", "known_error": "On compounds of Pa to Cm in our tests, with or without rVV10, it missed over 50 measured formation enthalpies by 0.07 to 0.08 eV per atom and 147 volumes by 2.2% on average."}, "notes": ["DFT took every step of the relaxation. No distortion of lower symmetry was looked for, except any that an order of spins or orbitals brings, so the crystal may be unstable against one.", "The values with spin–orbit coupling rest on a further run, with no atom moved and the spins started along c. All the others leave it out. With Pa to Cm we haven't tested the coupling's effect on the formation energy against measurement, and it can differ much between functionals and between programs.", "The hull is built from a list of measured and predicted phases of these elements, in the same method. Most of those were relaxed by a learned potential and then loosely by DFT, which in a few left the potential's cell as it was.", "In our tests the cohesive energies of 22 transition metals missed by 0.4 eV per atom on average, and a compound carries its elements' errors in proportion.", "In our tests the cohesive energies of Th to Cm missed by up to 1 eV per atom.", "The density takes Pu's mass number as 244.", "A label such as Se1 counts that element's sites, in the structure's order.", "The formation energy is relative to bcc Ra, fcc Cu, distorted δ-Pu (not its usual form, antiferromagnetic in r²SCAN+rVV10, unlike the real metal) and trigonal Se.", "Our list of phases has no other structure of this formula, so none was compared.", "Nearly all the compounds of Ra from which the hull is built are copies of like elements' compounds, so a missing competing phase is likelier than usual.", "A partly filled 5f shell has several states in r²SCAN, and a calculation can end in one that is up to 0.1 eV per atom above the lowest, with another gap and another ranking of the magnetic orders.", "The moments on plutonium are the spins alone, without the orbital moment, which opposes the spin and is usually as large or larger. The real moments on plutonium, and their order, may be quite different, or they may vanish. With five 5f electrons plutonium's real moment is about 1 μB at most, and with six it is zero, so a larger spin here doesn't mean a larger real moment.", "Radium and plutonium have no stable isotopes, so this crystal is radioactive.", "Its band edges weren't searched for again with spin–orbit coupling, so its gap with that may be too wide. Its two gaps alone don't show whether spin–orbit coupling has inverted the bands.", "r²SCAN+rVV10 can choose the wrong magnetic order, or give one to a crystal that really has none."], "caution": "Some of these results are doubtful; see the notes after them.", "structure": {"cell": {"a": 14.336, "b": 4.268, "c": 9.738, "beta": 115.6}, "sites": [["Ra", "4i", 0.1775, 0, 0.702], ["Cu", "4i", 0.4503, 0, 0.7092], ["Pu", "2a", 0, 0, 0], ["Se", "2d", 0, 0.5, 0.5], ["Se", "4i", 0.1417, 0, 0.31], ["Se", "4i", 0.3872, 0, 0.0612]], "relaxed_in": "r²SCAN+rVV10", "before_relaxation": {"source": "a guess, made by putting other elements into another crystal's structure, with its cell estimated from like compounds, by learned potentials and a fit to DFT's volumes", "space_group": "C2/m", "cell": {"a": 14.544, "b": 4.327, "c": 9.954, "beta": 115.81}, "sites": [["Ra", "4i", 0.1765, 0, 0.7016], ["Cu", "4i", 0.4464, 0, 0.7053], ["Pu", "2a", 0, 0, 0], ["Se", "2d", 0, 0.5, 0.5], ["Se", "4i", 0.1465, 0, 0.3116], ["Se", "4i", 0.3865, 0, 0.0661]]}}, "values": {"formation_energy_eV_per_atom": -1.525, "energy_above_hull_meV_per_atom": 0, "cohesive_energy_eV_per_atom": 4.41, "band_gap_eV": 0.12, "gap_is_direct": false, "least_direct_gap_eV": 0.17, "density_g_per_cm3": 7.53, "volume_Å3_per_atom": 26.86, "magnetic_order": "antiferromagnetic", "kind_of_order_is_decided_in_this_method": true, "net_moment_μB_per_formula_unit": 0.0, "formation_energy_with_spin_orbit_eV_per_atom": -1.526, "band_gap_with_spin_orbit_eV": 0.23, "dimensions_of_bonding": 3, "is_polar": false, "nearest_neighbours_Å": {"Cu–Se": 2.43, "Pu–Se": 2.82, "Ra–Se": 3.25}, "neighbours": {"Ra": "8 Se at 3.25 to 3.63 Å", "Cu": "4 Se (2 at 2.43 and 2 at 2.47 Å) [CuSe₄ tetrahedron, angles 105 to 119°]", "Pu": "6 Se (2 at 2.82 and 4 at 2.89 Å) [PuSe₆ octahedron, angles 85 to 95°]", "Se1": "2 Cu at 2.43 Å (180° apart) and 4 Ra at 3.25 Å", "Se2": "2 Cu at 2.47 Å (119° apart), 1 Pu at 2.82 Å and 3 Ra (2 at 3.40 and 1 at 3.63 Å)", "Se3": "1 Cu at 2.43 Å, 2 Pu at 2.89 Å and 3 Ra (1 at 3.49 and 2 at 3.55 Å)"}, "shortest_distances_of_other_pairs_Å": {"Cu–Pu": 3.37, "Ra–Cu": 3.88}, "lowest_mixture_of_other_formulas": [{"formula": "Ra2Cu4PuSe6", "space_group": "P2_1/c", "share_of_atoms": 0.65, "formation_energy_eV_per_atom": -1.22, "structure_is_by_analogy": true}, {"formula": "Ra4PuSe6", "space_group": "R-3c", "share_of_atoms": 0.275, "formation_energy_eV_per_atom": -2.116, "structure_is_by_analogy": true}, {"formula": "PuSe2", "space_group": "P2_1/c", "share_of_atoms": 0.075, "formation_energy_eV_per_atom": -1.658, "structure_is_by_analogy": true}], "energy_above_that_mixture_meV_per_atom": -25}, "notes_on_the_results": {"notes": ["Through its 8 Se, Ra shares faces with 2 Ra, edges with 5 Ra, 5 Cu and 3 Pu, and corners with 2 Ra, 3 Cu and 3 Pu. Through its 4 Se, Cu shares edges with 5 Ra and 2 Pu, and corners with 3 Ra and 3 Cu (Cu–Se–Cu 119 to 180°). Through its 6 Se, Pu shares edges with 6 Ra, 4 Cu and 2 Pu, and corners with 6 Ra.", "The relaxed crystal is itself among the listed phases, one built by analogy with a form of Ba₂Cu₂USe₅.", "In its magnetic order, a distortion shifts atoms by up to 0.01 Å, which is averaged out in the structure that is given.", "Its gap is called direct or indirect in the zone of the magnetic cell, which is twice as large as the crystal's primitive cell and folds its bands. r²SCAN puts the filled 5f levels of plutonium too high and the empty ones too low, so the real gap may be much wider than r²SCAN's."]}, "run_times": {"relaxation_and_ground_state": ["r²SCAN+rVV10 single point (10 atoms, 36 k-points, spin-polarised): 4.4 min on 4 vCPUs (Intel Xeon).", "r²SCAN+rVV10 single point, 11 runs (spin-polarised): from 36 s (10 atoms, 120 k-points, light settings) to 22 min (20 atoms, 175 k-points) on 16 vCPUs, summing to 44 min.", "r²SCAN+rVV10 relaxation, 3 runs (spin-polarised): from 5.5 min (10 atoms, 144 k-points, 7 steps) to 38 min (20 atoms, 80 k-points, 8 steps) on 16 vCPUs (Intel Xeon), summing to 62 min.", "r²SCAN+rVV10 single point with band energies, 4 runs (20 atoms, spin-polarised): from 3.9 min (36 k-points, bands at 12 k-points) to 9.5 min (200 k-points, bands at 154 k-points) on 16 vCPUs, summing to 23 min.", "r²SCAN+rVV10+SOC single point with band energies (20 atoms, 36 k-points, bands at 12 k-points): 22 min on 16 vCPUs (AMD EPYC).", "Together these used 41 vCPU-hours."]}}